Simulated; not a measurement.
{"formula": "YMgCu2Si2", "space_group": "P-3m1", "property": "relaxed structure and formation energy", "method": {"name": "r²SCAN", "program": "dft", "known_error": "On alloys and other crystals with few anions or none in our tests, it missed measured formation enthalpies by 0.05 eV per atom and volumes by 1.5% on average. Its competing phases and elements may have used any of our builds. Put on one zero, their energies agreed within 0.13 meV per atom in nine of ten, but about one magnetic run in fifty ended in another state."}, "notes": ["A learned potential took the relaxation's first steps, and DFT finished it. No distortion of lower symmetry was looked for, except any that an order of spins or orbitals brings, so the crystal may be unstable against one.", "The hull is built from a list of measured and predicted phases of these elements, in the same method. Most of those were relaxed by a learned potential and then loosely by DFT, which in a few left the potential's cell as it was.", "In our tests the cohesive energies of 22 transition metals missed by 0.4 eV per atom on average, and a compound carries its elements' errors in proportion.", "The states at the Fermi level are averaged over about 0.1 eV.", "The formation energy is relative to hcp Y (ferromagnetic in r²SCAN, unlike the real metal; the moments lower that metal by about 40 meV per Y atom), hcp Mg, fcc Cu and diamond Si.", "Our list of phases has no other structure of this formula, so none was compared."], "structure": {"cell": {"a": 4.094, "c": 6.789}, "sites": [["Y", "1a", 0, 0, 0], ["Mg", "1b", 0, 0, 0.5], ["Cu", "2d", "1/3", "2/3", 0.3073], ["Si", "2d", "1/3", "2/3", 0.732]], "relaxed_in": "r²SCAN", "before_relaxation": {"source": "a calculated one from the Alexandria database", "space_group": "P-3m1", "cell": {"a": 4.13, "c": 6.772}, "sites": [["Y", "1a", 0, 0, 0], ["Mg", "1b", 0, 0, 0.5], ["Cu", "2d", "1/3", "2/3", 0.3033], ["Si", "2d", "1/3", "2/3", 0.735]]}}, "values": {"formation_energy_eV_per_atom": -0.48, "energy_above_hull_meV_per_atom": 48, "cohesive_energy_eV_per_atom": 4.31, "band_gap_eV": 0.0, "states_at_fermi_level_per_eV_per_atom": 0.35, "unenhanced_sommerfeld_coefficient_mJ_per_K2_per_mol_of_atoms": 0.83, "density_g_per_cm3": 4.99, "volume_Å3_per_atom": 16.43, "magnetic_order": "none", "dimensions_of_bonding": 3, "is_polar": false, "nearest_neighbours_Å": {"Cu–Si": 2.38, "Mg–Cu": 2.7, "Y–Si": 2.98}, "neighbours": {"Y": "6 Si at 2.98 Å, 6 Cu at 3.15 Å and 2 Mg at 3.39 Å", "Mg": "6 Cu at 2.70 Å, 6 Si at 2.84 Å and 2 Y at 3.39 Å", "Cu": "4 Si (3 at 2.38 and 1 at 2.88 Å), 3 Mg at 2.70 Å and 3 Y at 3.15 Å", "Si": "4 Cu (3 at 2.38 and 1 at 2.88 Å), 3 Mg at 2.84 Å and 3 Y at 2.98 Å"}, "shortest_distances_of_other_pairs_Å": {"Cu–Cu": 3.53, "Si–Si": 3.94}, "lowest_mixture_of_other_formulas": [{"formula": "YCu2Si2", "space_group": "I4/mmm", "share_of_atoms": 0.625, "formation_energy_eV_per_atom": -0.632, "structure_is_from": "the Materials Project"}, {"formula": "Mg2Cu", "space_group": "Fddd", "share_of_atoms": 0.167, "formation_energy_eV_per_atom": -0.095, "structure_is_from": "the Materials Project"}, {"formula": "Y3Cu2Si4", "space_group": "C2/m", "share_of_atoms": 0.125, "formation_energy_eV_per_atom": -0.794, "structure_is_from": "Alexandria"}, {"formula": "Mg2Si", "space_group": "Fm-3m", "share_of_atoms": 0.083, "formation_energy_eV_per_atom": -0.204, "structure_is_from": "the Materials Project"}], "energy_above_that_mixture_meV_per_atom": 48}, "notes_on_the_results": {"notes": ["No lower state came from starting with parallel spins."]}, "run_times": {"relaxation_and_ground_state": ["The learned potential PET-MAD, first guess at the structure, which DFT may not use (6 atoms): 11 s on 4 vCPUs (AMD EPYC).", "r²SCAN single point, 5 runs (6 atoms): from 6 s (450 k-points, light settings) to 13 s (1,125 k-points) on 4 vCPUs (AMD EPYC), summing to 44 s.", "r²SCAN relaxation (6 atoms, 450 k-points, 6 steps): 12 s on 4 vCPUs (AMD EPYC).", "r²SCAN single point with band energies (6 atoms, 576 k-points, bands at 274 k-points): 12 s on 4 vCPUs (AMD EPYC).", "Together these used 5.3 vCPU-minutes."]}}